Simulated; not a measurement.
{"formula": "TiH", "space_group": "P4_2/mmc", "property": "relaxed structure and formation energy", "method": {"name": "r²SCAN", "program": "dft", "known_error": "On compounds other than oxides and halides in our tests, it missed measured formation enthalpies by 0.06 eV per atom and volumes by 1.6% on average. Its competing phases and elements may have used any of our builds. Put on one zero, their energies agreed within 0.13 meV per atom in nine of ten, but about one magnetic run in fifty ended in another state."}, "notes": ["A learned potential took the relaxation's first steps, and DFT finished it. No distortion of lower symmetry was looked for, except any that an order of spins or orbitals brings, so the crystal may be unstable against one.", "The hull is built from a list of measured and predicted phases of these elements, in the same method. Most of those were relaxed by a learned potential and then loosely by DFT, which in a few left the potential's cell as it was.", "In our tests the cohesive energies of 22 transition metals missed by 0.4 eV per atom on average, and a compound carries its elements' errors in proportion.", "The states at the Fermi level are averaged over about 0.1 eV.", "The formation energy leaves out zero-point energy, which matters with so much hydrogen.", "The formation energy is relative to ω-Ti (lower in r²SCAN than its usual form) and H₂ molecules."], "structure": {"cell": {"a": 2.947, "c": 4.559}, "sites": [["Ti", "2c", 0, 0.5, 0], ["H", "2e", 0, 0, 0.25]], "relaxed_in": "r²SCAN", "before_relaxation": {"source": "a calculated one from the Materials Project", "space_group": "P4_2/mmc", "cell": {"a": 2.947, "c": 4.568}, "sites": [["Ti", "2c", 0, 0.5, 0], ["H", "2e", 0, 0, 0.25]]}}, "values": {"formation_energy_eV_per_atom": -0.42, "energy_above_hull_meV_per_atom": 0, "cohesive_energy_eV_per_atom": 3.93, "band_gap_eV": 0.0, "states_at_fermi_level_per_eV_per_atom": 0.44, "unenhanced_sommerfeld_coefficient_mJ_per_K2_per_mol_of_atoms": 1.03, "density_g_per_cm3": 4.1, "volume_Å3_per_atom": 9.89, "magnetic_order": "none", "dimensions_of_bonding": 3, "is_polar": false, "nearest_neighbours_Å": {"Ti–H": 1.86}, "neighbours": {"Ti": "4 H at 1.86 Å and 12 Ti (4 at 2.95 and 8 at 3.09 Å)", "H": "4 Ti at 1.86 Å"}, "lowest_mixture_of_other_formulas": [{"formula": "Ti3H5", "space_group": "C2/m", "share_of_atoms": 0.8, "formation_energy_eV_per_atom": -0.514, "structure_is_by_analogy": true}, {"formula": "Ti", "share_of_atoms": 0.2}], "energy_above_that_mixture_meV_per_atom": -8}, "notes_on_the_results": {"notes": ["Through its 4 H, Ti shares edges with 2 Ti, and corners with 8 Ti (Ti–H–Ti 112°).", "Estimates put some other structures of this formula higher. They rest partly on a stored DFT result in the DFT code's r²SCAN+rVV10, shifted by a fit to the scale of the DFT code's r²SCAN, and partly on a structure that a learned potential relaxed, and DFT didn't. The nearest are in space groups Fm-3m and P6_3/mmc, and are estimated to lie about 75 and 240 meV per atom higher.", "The relaxed crystal is itself among the listed phases, one from the Materials Project, and the Materials Project or the COD lists a sample in its space group.", "No lower state came from starting with parallel or opposed spins. The first, coarse run had moments, which died in the relaxation."]}, "run_times": {"relaxation_and_ground_state": ["r²SCAN single point, 11 runs: from 2 s (4 atoms, 800 k-points, light settings) to 8 s (8 atoms, 392 k-points, spin-polarised, light settings) on 4 vCPUs, summing to 58 s.", "r²SCAN single point (8 atoms, 400 k-points, spin-polarised, light settings): 6 s on 16 vCPUs (AMD EPYC).", "r²SCAN relaxation, 3 runs (4 atoms): from 6 s (968 k-points, spin-polarised, 5 steps) to 15 s (5,120 k-points, 6 steps) on 4 vCPUs, summing to 27 s.", "r²SCAN single point with band energies (4 atoms, 1,210 k-points, bands at 442 k-points): 4 s on 4 vCPUs (Intel Xeon 6975P-C).", "Together these used 7.5 vCPU-minutes."]}}